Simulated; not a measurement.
{"formula": "KAcCoO4", "space_group": "P2_1/m", "property": "effective masses", "method": {"name": "r²SCAN+U without spin–orbit coupling or phonons, as the bare bands' conductivity masses, averaged over each edge's carriers at 300 K", "program": "The DFT code and BoltzTraP2 26.3.1"}, "notes": ["A carrier's mass is the harmonic mean over directions.", "The distance to the next band is the least at one k-point, among the states within 0.1 eV of the edge.", "The masses are averaged over magnetic domains.", "The moments are held in their order, which a real crystal may have lost at 300 K. Another order, even of nearly the same energy, can halve or double a heavy mass.", "Values are capped at 50 mₑ. A heavier mass is only rough, and the interpolation's noise can make it far too light.", "These masses can depend strongly on the U, and with the same U two codes differed by a quarter in one of our tests. Real carriers in such a crystal may hop as small polarons, which are left out.", "The remaining notes are on the crystal's structure and ground state.", "In our tests on oxides, the gap in r²SCAN with a U missed measured ones by 0.5 eV on average, and was about as often too wide as too narrow.", "r²SCAN+U can choose the wrong magnetic order, or give one to a crystal that really has none."], "caution": "Some of these results are doubtful; see the notes after them.", "structure": {"cell": {"a": 6.341, "b": 5.716, "c": 7.92, "beta": 88.31}, "sites": [["K", "2e", 0.0945, 0.25, 0.3637], ["Co", "2e", 0.7985, 0.25, 0.8438], ["Ac", "2e", 0.293, 0.25, 0.9201], ["O", "2e", 0.9073, 0.25, 0.0504], ["O", "2e", 1.0175, 0.25, 0.6968], ["O", "4f", 0.3784, 0.5064, 0.1661]], "relaxed_in": "r²SCAN+U (U = 2.3 eV on Co)", "starting_structure": "a calculated one from the Alexandria database"}, "values": {"electron_mass_mₑ": 30, "electron_masses_by_direction_mₑ": {"along a": 10, "along b": "over 50", "normal to the ab plane": "over 50"}, "electron_density_of_states_mass_mₑ": 20, "effective_density_of_conduction_states_at_300_K_per_cm3": 2.3e+21, "distance_to_the_next_conduction_band_of_its_spin_eV": 0.0, "hole_mass_mₑ": 28, "hole_masses_by_direction_mₑ": {"at 2° from c": 18, "at 2° from the normal to the bc plane": 30, "along b": "over 50"}, "hole_density_of_states_mass_mₑ": 16, "effective_density_of_valence_states_at_300_K_per_cm3": 1.7e+21, "distance_to_the_next_valence_band_of_its_spin_eV": 0.0}, "ground_state": {"method": "r²SCAN+U", "program": "dft", "energy_above_hull_meV_per_atom": 103, "magnetic_order": "antiferromagnetic"}, "notes_on_the_results": {"notes": ["Electrons: 10.5 mₑ along a, 390 along b and 460 normal to the ab plane, with a harmonic mean of 30.0. Their density-of-states mass, with all bands and valleys, is 20.1 mₑ. At the edge's own wavevector, the next band of its spin lies 0.02 eV higher. Among the states within 0.1 eV of the edge, that vertical distance falls to zero.", "Holes: 18.0 mₑ at 2° from c, 29.9 at 2° from the normal to the bc plane and 55 along b, with a harmonic mean of 28.0. Their density-of-states mass, with all bands and valleys, is 16.4 mₑ. At the edge's own wavevector, the next band of its spin lies 0.04 eV lower. Among the states within 0.1 eV of the edge, that vertical distance falls to zero.", "The magnetic cell is twice as large as the crystal's primitive cell. That folds the bands, so the next band can be the same one, brought from another wavevector.", "The interpolation failed our checks on a uniform k-mesh of 96 points, so these masses are from one of 252, with any finer points near the band edges."], "on_the_method": {"known_error": "We have no test on magnets or on bands as narrow as its electrons' and holes', whose masses depend strongly on the functional and the U, and whose real carriers often hop as small polarons."}}, "run_times": {"this_property": ["r²SCAN+U single point with band energies, 13 runs (28 atoms, 72 k-points, spin-polarised): from 66 s (bands at 1 k-point) to 9.3 min (bands at 320 k-points) on 16 vCPUs, summing to 57 min.", "BoltzTraP2, band interpolation and Boltzmann transport, 2 runs (28 atoms, 24 bands): 4 s (234 irreducible k-points) and 21 s (1,024 irreducible k-points) on 4 vCPUs (AMD EPYC).", "Together these used 15 vCPU-hours."]}}